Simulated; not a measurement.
{"formula": "KMgP3O9", "space_group": "P-6c2", "property": "point defect", "of": {"defect": "interstitial H"}, "method": {"name": "HSE06 supercell at one k-point, with the atoms held where r²SCAN left them after a search in PBEsol, and corrected for its size", "program": "VASP 6.6.1, with our DFT code for the band gap and the permittivities, and pydefect 0.10.1 for the correction", "known_error": "Hydrogen's levels were 0.09 eV from measured ones on average in eight semiconductors, though in wide gaps it came out deep where a shallow state is also seen."}, "notes": ["Charges from +1 to −1 were calculated, in a supercell of 84 atoms whose images lie 9.8 Å apart. There, at one mean-value k-point, away from Γ, VASP relaxed twelve defect structures with PBEsol, and then, with r²SCAN, the best at each charge that the defect held. A relaxation stops, often at its first step in the second functional, once it is predicted to gain under 4 meV more in the first or 8 meV in the second, and that gain is counted. One that runs out of steps may have up to 50 meV left. The size correction (after Kumagai and Oba) uses a static permittivity of 4.9 to 5.3 by axis.", "Only its likeliest places were calculated, so a lower one may have been missed. Only the nearest neighbours are listed, so longer bonds may be left out.", "The remaining notes are on the crystal's structure and ground state.", "A real form can lie above another if it is made at high pressure or temperature. DFT can also misrank two forms, as r²SCAN puts rutile above anatase, and hcp Co above bcc.", "The gap in r²SCAN is typically 20 to 30% too narrow, by our tests."], "caution": "Some of these results are doubtful; see the notes after them.", "structure": {"cell": {"a": 6.623, "c": 9.822}, "sites": [["K", "2a", 0, 0, 0], ["Mg", "2c", "1/3", "2/3", 0], ["P", "6k", 0.4416, 0.049, 0.25], ["O", "6k", 0.4275, 0.2839, 0.25], ["O", "12l", 0.0741, 0.4115, 0.12]], "relaxed_in": "r²SCAN", "starting_structure": "a measured one from the Crystallography Open Database"}, "values": {"host_band_gap_eV": 7.01, "stable_charges": [1, -1], "transition_levels": [{"charges": "+1/-1", "above_valence_band_eV": 4.0, "below_conduction_band_eV": 3.02}]}, "ground_state": {"method": "r²SCAN", "program": "our DFT code", "energy_above_hull_meV_per_atom": 6, "magnetic_order": "none"}, "notes_on_the_results": {"notes": ["VASP then ran HSE06 on four of the defect's structures and on the perfect cell, with the atoms held. Those are the states that were stable in r²SCAN or might become so, and the hybrid hasn't tested any other charge. The valence-band top is the perfect cell's highest level, moved by r²SCAN's step from its k-point to the true top, and the gap of 7.0 eV is HSE06's by our DFT code.", "As the Fermi level rises through the gap, the defect's charge goes from +1 to −1. (+1/−1) lies 4.00 eV above the valence-band top and 3.02 eV below the conduction-band bottom. It takes more than one electron at once (negative U), and there the charge 0 lies 1.43 eV higher.", "Counting from the valence-band top, the study from r²SCAN's energies, in the same gap, has (+1/−1) at 3.87 eV.", "At a charge of +1, it has 1 O at 1.07 Å. At a charge of −1, it has 1 P at 1.42 Å, and one P atom has moved 0.9 Å towards it.", "HSE06 often makes so wide a gap too narrow, by a few tenths of an eV or, in the widest, by over 2 eV, so levels may lie further from one edge or both than is given, and one just inside the true gap may be missed.", "The remaining notes are on the crystal's structure and ground state.", "The crystal lies 6 meV per atom above another structure of this formula, one from our own calculations in space group R3."]}, "run_times": {"this_property": ["Our DFT code, r²SCAN single point (28 atoms, 48 k-points): 18 s on 4 vCPUs (AMD EPYC).", "Our DFT code, HSE06 single point with band energies (28 atoms, 18 k-points, bands at 1 k-point): 48 s on 16 vCPUs (AMD EPYC).", "Our DFT code, r²SCAN single point with band energies (28 atoms, 75 k-points, bands at 4 k-points): 18 s on 4 vCPUs (AMD EPYC).", "Our DFT code, r²SCAN DFPT Γ-point phonons, permittivity and Born charges with their ground state (28 atoms, 48 k-points, further k-points of its own for the field's response): 70 s on 16 vCPUs (AMD EPYC).", "pydefect, finite-size charge corrections, 21 runs: 2 to 3 s each on 4 vCPUs, summing to 43 s.", "Its runs, timed or not, include those on the perfect crystal, and the semilocal search for the defect's structures."]}}